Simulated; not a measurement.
{"formula": "HoZnPO", "space_group": "R-3m", "property": "Bader charges", "method": {"name": "r²SCAN, with Bader's analysis of the density", "program": "our DFT code", "known_error": "In our tests on ten compounds of lanthanides with 4f in the core, our DFT code's charge on the lanthanide was 0.03 to 0.08 e higher than VASP's, and no other element's differed by more."}, "notes": ["A Bader charge is not an oxidation state: in a salt it's usually smaller, and in an alloy it also counts how the atoms share the space.", "Our own script averages the atoms' charges, and gives any maximum of the density on a bond between two like atoms of a non-metal or metalloid to those atoms.", "The remaining notes are on the crystal's structure and ground state.", "Ho is calculated as trivalent, with its 4f electrons held in the core, so their moment and levels are left out. Its PAW file is pslibrary's, regenerated with an added f projector that was set by agreement with VASP.", "The gap in r²SCAN is typically 20 to 30% too narrow, by our tests."], "caution": "The crystal's structure or ground state is in some doubt; see the notes after the results.", "values": {"mean_charges_e": {"Ho": 2.08, "Zn": 0.65, "P": -1.31, "O": -1.42}, "mean_basin_volumes_Å3": {"Ho": 14.1, "Zn": 12.8, "P": 23.7, "O": 14.0}}, "structure": {"cell": {"a": 3.855, "c": 30.129}, "sites": [["Ho", "6c", 0, 0, 0.1205], ["Zn", "6c", 0, 0, 0.3037], ["P", "6c", 0, 0, 0.3882], ["O", "6c", 0, 0, 0.1944]], "relaxed_in": "r²SCAN", "starting_structure": "a calculated one, made by putting other elements into a structure from the Materials Project or the Crystallography Open Database and relaxing it with the learned potential PET-OMat"}, "ground_state": {"method": "r²SCAN", "program": "our DFT code", "energy_above_hull_meV_per_atom": 0, "magnetic_order_without_4f_moments": "none"}, "notes_on_the_results": {"notes": ["The remaining notes are on the crystal's structure and ground state.", "Learned potentials relaxed some other structures of this formula and put them higher, and DFT didn't calculate them, so one may still be lower."]}, "run_times": {"this_property": ["Our DFT code, r²SCAN single point with Bader charges (8 atoms, 432 k-points): 7 s on 4 vCPUs (AMD EPYC)."]}}